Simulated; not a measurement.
{"formula": "Ba2SrY2Cu2PtO10", "space_group": "C2/m", "property": "orbital make-up of the electronic states", "method": {"name": "r²SCAN+U (U = 3 eV on Cu), with Löwdin's projections of the states", "program": "our DFT code", "known_error": "In our tests on eleven compounds of Cr to Ni, VASP's U, which acts on other orbitals than our DFT code's, gave the d states 1 to 9 points more of the valence edge, in one made the lowest empty state another band's, and moved the d states' centre up by up to 0.4 eV and the anion's p down by up to 0.6 in the five where those were compared, while another choice of orbitals often changes a share by 10 to 60% of itself."}, "notes": ["Our DFT code projects the states on free atoms' orbitals, made orthogonal by Löwdin's method, and our own script averages over energy, so counts and shares are approximate.", "A shell's centre is the mean energy of the middle 80% of its filled states, over all its element's atoms, and its marks are the means around their 10% and 90% points. Its count includes its share of the bonds, so a formally empty shell has one too.", "What a shell has below the lowest energy that is counted, as in the 2s bands of N, O and F, is left out, so its count can be short.", "Energies are from the valence-band top, and states are counted down to −12 eV, or −17 for Ba 5p. A shell may have gaps between its marks, so its centre is a mean and needn't be a level. Weight in a distant band can pull a mark far out, and the centre too.", "The U lowers the filled states of the shell that it acts on and raises the empty ones, so these figures depend on its size.", "The shares of the highest filled and the lowest empty state are means over any states that are degenerate with them. Those within 0.3 eV can differ, since a flatter band nearby can outweigh that state.", "The rest of the states lies in shells that aren't named, such as most elements' outer s, or in no orbital, as between the atoms. Most metals' empty p shells aren't projected on, so their neighbours' counts and shares take in part of that weight.", "The empty d shells of Ba and Sr are projected on for the shares, and not for the counts.", "The d shells of Ba, Sr and Y are wide enough to take in part of the neighbours' states, so their weight in the filled states can be too high.", "These states are calculated without spin–orbit coupling, which would split Ba 5p and Pt 5d.", "The remaining notes are on the crystal's structure and ground state.", "In our tests on ten oxides and oxychlorides of divalent Cu, the gap in r²SCAN with a U missed measured ones by 0.4 eV on average, and was from 1.0 too narrow to 0.4 too wide.", "r²SCAN+U can choose the wrong magnetic order, or give one to a crystal that really has none.", "Where Cu is beyond divalent, the gap and the moments can be false: r²SCAN with a U gave both to LaCuO₃, whose films are paramagnetic metals (Wang et al., arXiv:2504.07369, 2025)."], "caution": "The crystal's structure or ground state is in some doubt; see the notes after the results.", "structure": {"cell": {"a": 12.445, "b": 5.74, "c": 7.333, "beta": 105.52}, "sites": [["Ba", "4i", 0.1499, 0, 0.5276], ["Sr", "2a", 0, 0, 0], ["Y", "4i", 0.3097, 0, 0.1254], ["Cu", "4i", 0.4138, 0, 0.8027], ["Pt", "2d", 0, 0.5, 0.5], ["O", "4i", 0.3335, 0, 0.4531], ["O", "8j", 0.0191, 0.2751, 0.7211], ["O", "8j", 0.1756, 0.2634, 0.1203]], "relaxed_in": "r²SCAN+U (U = 3 eV on Cu)", "starting_structure": "a calculated one from the Materials Project"}, "values": {"filled_shells": {"Ba 5p": {"electrons_per_atom": 5.9, "centre_eV": -11.44, "lower_mark_eV": -11.8, "upper_mark_eV": -10.2}, "Y 4d": {"electrons_per_atom": 1.3, "centre_eV": -2.84, "lower_mark_eV": -5.1, "upper_mark_eV": -1.2}, "Cu 3d": {"electrons_per_atom": 9.2, "centre_eV": -3.81, "lower_mark_eV": -5.5, "upper_mark_eV": -1.6}, "Pt 5d": {"electrons_per_atom": 7.7, "centre_eV": -3.78, "lower_mark_eV": -6.0, "upper_mark_eV": -0.3}, "O 2p": {"electrons_per_atom": 5.1, "centre_eV": -2.51, "lower_mark_eV": -5.2, "upper_mark_eV": -0.8}}, "shares_within_0.3_eV_of_the_valence_band_top_percent": {"O 2p": 59, "Pt 5d": 28, "Cu 3d": 6, "Ba 5d": 2, "Y 4d": 1, "the rest": 3}, "shares_within_0.3_eV_of_the_conduction_band_bottom_percent": {"Cu 3d": 58, "O 2p": 33, "Y 4d": 2, "Ba 5d": 2, "Pt 5d": 1, "the rest": 5}, "shares_of_the_highest_filled_state_percent": {"O 2p": 66, "Pt 5d": 18, "Cu 3d": 10, "Ba 5d": 1, "Y 4d": 1, "the rest": 3}, "shares_of_the_lowest_empty_state_percent": {"Cu 3d": 58, "O 2p": 31, "Y 4d": 2, "Ba 5d": 2, "the rest": 6}}, "ground_state": {"method": "r²SCAN+U", "program": "our DFT code", "energy_above_hull_meV_per_atom": 0, "magnetic_order": "antiferromagnetic"}, "notes_on_the_results": {"notes": ["The highest energy at which Ba 5p holds most of the states is −10.93 eV, and the next band begins 4.55 eV above that.", "The remaining notes are on the crystal's structure and ground state.", "The electrons with a U may settle in several states, and this is the lowest that a search found in this cell."]}, "run_times": {"this_property": ["Our DFT code, r²SCAN+U single point with density of states, 2 runs (18 atoms, 100 k-points, 968-point k-mesh for the density of states, spin-polarised): 3.2 min each on 16 vCPUs (AMD EPYC).", "Of these, the runs added for the analysis of the shells (methods run: r²SCAN+U) used 51 vCPU-minutes.", "Of these, the runs added for the analysis of the band edges (methods run: r²SCAN+U) used 51 vCPU-minutes.", "A calculation may also rest on runs that weren't added for it."]}}